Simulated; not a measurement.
{"material": "amorphous SiO₂/largely crystalline HfO₂ with an oxide layer of 75% Ce and 25% Lu", "family": "dipole layers between amorphous silica and largely crystalline hafnia", "design": {"dopant": "Lu", "codopant": "Ce", "share": 75}, "added_cations_1e14_per_cm2": {"Ce": 5.44, "Lu": 1.81}, "method": "Learned potentials made this structure. NEP89 quenched the two films, and PET-MAD relaxed them, and then, with every mass set to 25 u, melted the middle of the stack at 5000 K, held it at 3200 K for 4.5 ps, cooled it to 1400 K in 9 ps and then to 100 K, and relaxed it. r²SCAN at 500 eV (PAW, Γ point, dipole correction) then relaxed it for up to 12 steps, towards 0.12 eV/Å. Atoms tagged 0 stayed where the potentials put them, and those tagged 2 moved as one body. The undoped stacks' and crystalline oxides' values were calculated beforehand in the DFT code, with the same PAW files. A threshold shift is the vacuum step of a blank, which is the same stack with a layer of HfO₂, less this stack's.", "check_against_measurements": "This method missed its check: for six elements, differences between mean shifts were 0.32 V off, where 0.25 was allowed and predicting no change gives 0.44. That supports a large change's direction, and not its size. The other quantities are unchecked. No measured shift was compared for Ce. No measured shift was compared for Lu.", "limits": "There is no silicon channel, gate metal or fixed charge, and the layer was put at the interface by hand. The potentials have no explicit long-range electrostatics. PET-MAD's energies favour large dipoles more than r²SCAN's do, so it probably exaggerates differences between layers. The slab's free faces can set its gap. The melt's height is fixed by an assumed volume for each oxide, which the added thickness mostly repeats.", "note": "This is one small glass. Its step scatters from glass to glass by 0.6 to 1.2 V, depending on the layer, so only the mean of many is a prediction. A state's shares are as the DFT code divides it among the atoms, and another division would give other shares.", "zero_of_the_shifts": "The blank only adds HfO₂ to HfO₂, which should shift nothing, yet its vacuum step lies 0.26 ± 0.05 V from that of the stack with no layer, for an unknown cause. So the zero of these shifts is unsure by about that much, and those from the blank were mostly more negative than the measured ones.", "threshold_shift_of_all_cells_V": {"mean": -0.427, "standard_error": 0.062, "cells": 127, "mean_from_the_stack_with_no_layer": -0.159}, "r2SCAN": {"vacuum_step_hafnia_less_silica_eV": -0.3, "slab_gap_eV": 0.633, "highest_filled_state_shares": {"O": 0.95, "Si": 0.0, "Hf": 0.04, "Ce": 0.0, "Lu": 0.0}, "lowest_empty_state_shares": {"O": 0.04, "Si": 0.0, "Hf": 0.0, "Ce": 0.96, "Lu": 0.0}, "threshold_shift_V": -1.089, "largest_force_left_eV_per_angstrom": 0.11, "dopants": {"Ce": {"effective_coordination_number": 5.0, "oxygen_bond_angstrom": 2.223, "share_of_its_oxygens_on_Si": 0.48, "share_of_its_oxygens_on_Hf": 0.58}, "Lu": {"effective_coordination_number": 5.62, "oxygen_bond_angstrom": 2.206, "share_of_its_oxygens_on_Si": 0.45, "share_of_its_oxygens_on_Hf": 0.73}}, "Si_O_Si_bridges": 41, "oxygens_on_one_Si": 15, "O_O_bonds": 0}, "structure_from_the_learned_potentials": {"cell_angstrom": [10.5, 10.5, 29.0], "elements": "O O O Si O O Si Si O O O O O O Si O O Si Si O O O Si O O Si Si Si Si O O O Si Si O O O O O O O O O Si O Si O O O O O O Si Si Si O Si O Si O Si O O Si O Si Si O O O O O O O Hf O O O Hf O O O Hf O O O O Hf Hf Hf O Hf Hf Hf O Hf Hf O Hf O Hf Hf O O O Hf Hf O O O O O Hf O O O Hf O O O Hf Hf O Hf O Hf Hf O O O O O O O O O Hf O O O O O O O O Ce O Lu Ce O O O O O O Ce O O Ce O Ce Ce O O O Lu O", "tags": "00101011101100111000011000001111010101111000110011001100011111110000110021212221121112122211212111211121221221111212221222212111111222112222121211111111111111111111111", "positions_angstrom": [[1.993, 1.491, 8.657], [4.124, 2.274, 7.26], [3.664, 9.155, 9.979], [9.264, 4.665, 5.735], [9.725, 5.809, 14.179], [5.684, 2.677, 5.228], [4.974, 9.027, 9.027], [3.55, 4.594, 10.662], [8.209, 0.814, 10.15], [8.797, 4.752, 7.29], [0.126, 9.43, 12.202], [0.898, 5.831, 9.608], [2.145, 7.383, 7.72], [10.11, 0.345, 8.412], [5.882, 6.19, 9.317], [1.664, 6.521, 17.996], [3.314, 3.465, 9.577], [0.971, 0.713, 7.649], [4.201, 2.12, 5.654], [4.209, 0.537, 5.292], [8.827, 8.846, 5.745], [2.311, 5.301, 11.486], [8.73, 10.272, 9.032], [0.707, 1.694, 6.366], [6.186, 9.282, 5.724], [2.077, 8.446, 6.487], [9.853, 7.606, 6.055], [4.667, 9.713, 6.113], [4.979, 2.222, 12.147], [5.59, 8.032, 12.515], [10.17, 6.923, 11.656], [6.622, 4.947, 8.577], [0.854, 7.152, 8.684], [1.268, 6.71, 11.072], [7.365, 2.613, 7.359], [5.382, 7.511, 8.458], [4.688, 10.034, 7.701], [6.192, 9.262, 10.152], [1.689, 1.308, 16.227], [1.166, 8.11, 10.012], [6.239, 2.248, 11.087], [10.065, 7.369, 7.681], [2.804, 2.816, 5.081], [7.881, 3.848, 8.277], [3.932, 1.02, 11.854], [7.852, 2.25, 10.812], [1.689, 9.894, 7.092], [1.978, 3.761, 7.358], [9.642, 8.406, 15.726], [6.84, 6.747, 10.514], [3.549, 8.567, 5.812], [7.71, 10.076, 7.748], [6.677, 8.183, 11.302], [5.894, 7.214, 13.948], [2.926, 2.761, 8.227], [8.186, 3.61, 5.062], [1.425, 3.113, 5.973], [9.152, 8.921, 9.831], [9.076, 1.507, 15.065], [4.243, 6.596, 18.24], [9.597, 8.507, 11.367], [9.575, 1.406, 16.575], [3.772, 4.636, 15.994], [1.508, 1.387, 14.568], [9.304, 6.249, 5.319], [7.235, 2.443, 5.737], [7.643, 9.903, 6.138], [7.726, 0.898, 5.446], [8.37, 3.339, 9.685], [5.429, 2.464, 13.674], [0.268, 4.088, 5.402], [0.856, 7.983, 5.504], [8.302, 4.85, 23.885], [6.837, 8.387, 20.031], [1.758, 3.097, 23.509], [7.162, 7.522, 17.697], [8.3, 1.35, 23.881], [0.286, 10.098, 22.124], [9.672, 8.347, 22.41], [1.633, 8.247, 20.012], [4.428, 1.321, 16.32], [0.284, 3.099, 22.122], [5.356, 1.248, 18.508], [6.894, 5.114, 19.496], [9.372, 1.207, 20.131], [3.009, 10.105, 21.926], [4.158, 8.315, 20.234], [1.758, 10.098, 23.511], [1.758, 6.596, 23.505], [7.009, 6.597, 23.513], [6.599, 10.071, 17.845], [2.873, 3.181, 19.868], [4.424, 8.35, 22.408], [2.712, 10.061, 19.869], [3.052, 8.35, 23.877], [2.948, 6.508, 19.81], [8.043, 6.709, 19.671], [1.944, 8.226, 15.804], [7.005, 3.097, 23.51], [6.684, 2.482, 17.585], [8.011, 10.065, 19.771], [0.23, 4.943, 18.679], [0.61, 1.348, 23.937], [10.431, 1.426, 14.154], [3.053, 4.847, 23.876], [9.672, 1.348, 22.41], [3.069, 2.886, 16.599], [5.861, 8.351, 23.938], [5.534, 3.096, 22.12], [6.746, 8.159, 14.931], [9.533, 3.389, 18.271], [1.489, 9.885, 18.084], [0.238, 8.27, 18.548], [3.011, 6.599, 21.922], [4.502, 5.704, 10.036], [5.537, 6.599, 22.123], [4.42, 1.347, 22.41], [0.611, 4.85, 23.935], [1.874, 5.917, 14.776], [8.26, 10.098, 21.926], [7.008, 10.098, 23.51], [9.67, 4.848, 22.41], [8.303, 8.348, 23.883], [7.832, 8.961, 16.393], [0.612, 8.345, 23.936], [5.386, 8.324, 18.446], [3.272, 6.765, 16.388], [1.636, 3.409, 17.977], [4.086, 4.821, 20.342], [6.774, 1.194, 19.945], [9.416, 5.008, 20.277], [8.259, 6.598, 21.927], [0.287, 6.597, 22.116], [5.86, 4.848, 23.934], [9.22, 9.683, 18.113], [8.258, 2.91, 14.849], [4.423, 4.848, 22.406], [5.858, 1.347, 23.936], [3.006, 3.093, 21.923], [3.051, 1.349, 23.886], [4.15, 1.336, 20.302], [8.256, 3.101, 21.926], [1.687, 1.384, 19.857], [5.539, 10.099, 22.117], [9.472, 8.366, 20.239], [0.455, 7.706, 14.282], [2.097, 7.59, 12.292], [6.364, 1.94, 15.5], [0.16, 1.364, 18.269], [4.111, 2.906, 18.314], [2.244, 0.04, 14.047], [9.586, 6.589, 18.267], [8.612, 2.792, 12.109], [6.641, 5.807, 13.564], [4.244, 3.75, 11.882], [2.571, 9.724, 11.706], [7.853, 0.38, 15.104], [8.092, 8.485, 12.04], [7.786, 3.252, 19.562], [4.442, 8.407, 16.554], [3.285, 4.841, 13.815], [8.424, 4.622, 13.321], [2.317, 2.819, 14.402], [1.604, 4.872, 20.105], [4.065, 10.095, 18.383], [3.024, 9.992, 16.355], [4.421, 6.743, 14.511]]}, "structure_after_r2SCAN": {"cell_angstrom": [10.5, 10.5, 29.0], "elements": "O O O Si O O Si Si O O O O O O Si O O Si Si O O O Si O O Si Si Si Si O O O Si Si O O O O O O O O O Si O Si O O O O O O Si Si Si O Si O Si O Si O O Si O Si Si O O O O O O O Hf O O O Hf O O O Hf O O O O Hf Hf Hf O Hf Hf Hf O Hf Hf O Hf O Hf Hf O O O Hf Hf O O O O O Hf O O O Hf O O O Hf Hf O Hf O Hf Hf O O O O O O O O O Hf O O O O O O O O Ce O Lu Ce O O O O O O Ce O O Ce O Ce Ce O O O Lu O", "tags": "00101011101100111000011000001111010101111000110011001100011111110000110021212221121112122211212111211121221221111212221222212111111222112222121211111111111111111111111", "positions_angstrom": [[1.993, 1.491, 8.657], [4.124, 2.274, 7.26], [3.65, 9.142, 9.961], [9.264, 4.665, 5.735], [9.67, 5.707, 14.15], [5.684, 2.677, 5.228], [4.962, 9.024, 9.022], [3.561, 4.633, 10.627], [8.199, 0.78, 10.141], [8.797, 4.752, 7.29], [0.127, 9.531, 12.05], [0.865, 5.844, 9.623], [2.145, 7.383, 7.72], [10.11, 0.345, 8.412], [5.913, 6.21, 9.299], [1.638, 6.436, 17.874], [3.328, 3.501, 9.549], [0.971, 0.713, 7.649], [4.201, 2.12, 5.654], [4.209, 0.537, 5.292], [8.827, 8.846, 5.745], [2.335, 5.346, 11.46], [8.73, 10.26, 9.015], [0.707, 1.694, 6.366], [6.186, 9.282, 5.724], [2.077, 8.446, 6.487], [9.853, 7.606, 6.055], [4.667, 9.713, 6.113], [4.954, 2.22, 12.065], [5.599, 7.987, 12.471], [10.18, 6.982, 11.666], [6.63, 4.948, 8.575], [0.854, 7.152, 8.684], [1.269, 6.748, 11.063], [7.365, 2.613, 7.359], [5.389, 7.518, 8.439], [4.688, 10.034, 7.701], [6.174, 9.275, 10.146], [1.657, 1.236, 16.102], [1.179, 8.127, 9.984], [6.197, 2.235, 10.993], [10.065, 7.369, 7.681], [2.804, 2.816, 5.081], [7.881, 3.848, 8.277], [3.883, 1.052, 11.76], [7.815, 2.214, 10.77], [1.689, 9.894, 7.092], [1.978, 3.761, 7.358], [9.639, 8.296, 15.705], [6.896, 6.776, 10.468], [3.549, 8.567, 5.812], [7.71, 10.076, 7.748], [6.687, 8.193, 11.275], [5.869, 7.128, 13.874], [2.926, 2.761, 8.227], [8.186, 3.61, 5.062], [1.425, 3.113, 5.973], [9.136, 8.887, 9.778], [9.037, 1.38, 14.961], [4.219, 6.491, 18.144], [9.582, 8.543, 11.324], [9.534, 1.206, 16.453], [3.754, 4.55, 15.912], [1.466, 1.345, 14.459], [9.304, 6.249, 5.319], [7.235, 2.443, 5.737], [7.643, 9.903, 6.138], [7.726, 0.898, 5.446], [8.372, 3.318, 9.679], [5.416, 2.443, 13.592], [0.268, 4.088, 5.402], [0.856, 7.983, 5.504], [8.266, 4.742, 23.787], [6.803, 8.294, 19.923], [1.722, 2.99, 23.411], [7.131, 7.416, 17.605], [8.263, 1.243, 23.783], [0.25, 9.991, 22.026], [9.636, 8.24, 22.312], [1.6, 8.144, 19.914], [4.369, 1.213, 16.203], [0.248, 2.992, 22.024], [5.327, 1.132, 18.425], [6.866, 5.022, 19.388], [9.346, 1.095, 20.03], [2.973, 9.998, 21.828], [4.127, 8.208, 20.131], [1.722, 9.991, 23.413], [1.722, 6.489, 23.407], [6.973, 6.49, 23.415], [6.54, 9.971, 17.679], [2.846, 3.083, 19.778], [4.388, 8.242, 22.309], [2.676, 9.954, 19.783], [3.016, 8.243, 23.779], [2.916, 6.4, 19.723], [8.014, 6.602, 19.59], [1.922, 8.146, 15.678], [6.969, 2.99, 23.412], [6.64, 2.366, 17.477], [7.991, 9.964, 19.71], [0.189, 4.835, 18.573], [0.573, 1.242, 23.839], [10.391, 1.399, 14.035], [3.016, 4.74, 23.777], [9.636, 1.241, 22.312], [3.038, 2.804, 16.526], [5.825, 8.244, 23.84], [5.498, 2.99, 22.021], [6.746, 8.02, 14.87], [9.511, 3.269, 18.165], [1.451, 9.786, 17.982], [0.201, 8.168, 18.468], [2.975, 6.492, 21.823], [4.541, 5.735, 10.044], [5.501, 6.492, 22.025], [4.384, 1.24, 22.312], [0.575, 4.743, 23.837], [1.835, 5.817, 14.704], [8.224, 9.991, 21.828], [6.971, 9.991, 23.411], [9.634, 4.741, 22.312], [8.266, 8.241, 23.785], [7.806, 8.852, 16.353], [0.575, 8.238, 23.838], [5.348, 8.217, 18.36], [3.238, 6.673, 16.325], [1.611, 3.311, 17.869], [4.052, 4.715, 20.228], [6.746, 1.082, 19.832], [9.378, 4.904, 20.165], [8.223, 6.491, 21.829], [0.251, 6.49, 22.018], [5.824, 4.741, 23.836], [9.175, 9.572, 18.038], [8.22, 2.803, 14.828], [4.387, 4.74, 22.307], [5.822, 1.24, 23.838], [2.969, 2.986, 21.824], [3.015, 1.242, 23.787], [4.127, 1.238, 20.2], [8.22, 2.994, 21.827], [1.669, 1.279, 19.754], [5.502, 9.992, 22.019], [9.442, 8.259, 20.148], [0.417, 7.557, 14.26], [2.08, 7.636, 12.269], [6.311, 1.777, 15.422], [0.128, 1.258, 18.176], [4.083, 2.788, 18.211], [2.198, 0.017, 13.888], [9.557, 6.491, 18.17], [8.539, 2.695, 12.108], [6.575, 5.708, 13.46], [4.244, 3.756, 11.828], [2.468, 9.762, 11.638], [7.821, 0.259, 14.927], [8.093, 8.538, 12.018], [7.759, 3.153, 19.47], [4.399, 8.306, 16.457], [3.296, 4.761, 13.763], [8.342, 4.483, 13.354], [2.271, 2.774, 14.278], [1.565, 4.771, 19.992], [4.03, 9.992, 18.289], [2.982, 9.905, 16.296], [4.389, 6.654, 14.42]]}, "run_times": ["melt and quench of 2 cells with the learned potential PET-MAD, 64 runs (167 atoms): 2,022 to 11,481 s each on 4 vCPUs (AMD EPYC, Intel Xeon).", "r²SCAN relaxation, 128 runs (167 atoms): 419 to 11,751 s each on 16 vCPUs (AMD EPYC, Intel Xeon).", "HSE06 single point, 4 runs (167 atoms): 603 to 1,278 s each on 16 vCPUs (AMD EPYC, Intel Xeon)."]}